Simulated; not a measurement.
{"material": "amorphous SiO₂/largely crystalline HfO₂ with an oxide layer of 75% Ge and 25% Ta", "family": "dipole layers between amorphous silica and largely crystalline hafnia", "design": {"dopant": "Ta", "codopant": "Ge", "share": 75}, "added_cations_1e14_per_cm2": {"Ge": 5.44, "Ta": 1.81}, "method": "Learned potentials made this structure. NEP89 quenched the two films, and PET-MAD relaxed them, and then, with every mass set to 25 u, melted the middle of the stack at 5000 K, held it at 3200 K for 4.5 ps, cooled it to 1400 K in 9 ps and then to 100 K, and relaxed it. r²SCAN at 500 eV (PAW, Γ point, dipole correction) then relaxed it for up to 12 steps, towards 0.12 eV/Å. Atoms tagged 0 stayed where the potentials put them, and those tagged 2 moved as one body. The undoped stacks' and crystalline oxides' values were calculated beforehand in the DFT code, with the same PAW files. A threshold shift is the vacuum step of a blank, which is the same stack with a layer of HfO₂, less this stack's.", "check_against_measurements": "This method missed its check: for six elements, differences between mean shifts were 0.32 V off, where 0.25 was allowed and predicting no change gives 0.44. That supports a large change's direction, and not its size. The other quantities are unchecked. No measured shift was compared for Ge.", "limits": "There is no silicon channel, gate metal or fixed charge, and the layer was put at the interface by hand. The potentials have no explicit long-range electrostatics. PET-MAD's energies favour large dipoles more than r²SCAN's do, so it probably exaggerates differences between layers. The slab's free faces can set its gap. The melt's height is fixed by an assumed volume for each oxide, which the added thickness mostly repeats.", "note": "This is one small glass. Its step scatters from glass to glass by 0.6 to 1.2 V, depending on the layer, so only the mean of many is a prediction. A state's shares are as the DFT code divides it among the atoms, and another division would give other shares.", "zero_of_the_shifts": "The blank only adds HfO₂ to HfO₂, which should shift nothing, yet its vacuum step lies 0.26 ± 0.05 V from that of the stack with no layer, for an unknown cause. So the zero of these shifts is unsure by about that much, and those from the blank were mostly more negative than the measured ones. This layer's mean shift is negative from the blank and positive from the stack with no layer, so the calculation doesn't show which way it moves a threshold.", "threshold_shift_of_all_cells_V": {"mean": -0.209, "standard_error": 0.072, "cells": 126, "mean_from_the_stack_with_no_layer": 0.06}, "r2SCAN": {"vacuum_step_hafnia_less_silica_eV": -1.81, "slab_gap_eV": 4.241, "highest_filled_state_shares": {"O": 0.95, "Si": 0.0, "Hf": 0.04, "Ge": 0.0, "Ta": 0.0}, "lowest_empty_state_shares": {"O": 0.44, "Si": 0.0, "Hf": 0.52, "Ge": 0.01, "Ta": 0.03}, "threshold_shift_V": 0.135, "largest_force_left_eV_per_angstrom": 0.114, "dopants": {"Ge": {"effective_coordination_number": 4.06, "oxygen_bond_angstrom": 1.761, "share_of_its_oxygens_on_Si": 0.38, "share_of_its_oxygens_on_Hf": 0.38}, "Ta": {"effective_coordination_number": 4.69, "oxygen_bond_angstrom": 1.937, "share_of_its_oxygens_on_Si": 0.0, "share_of_its_oxygens_on_Hf": 0.82}}, "Si_O_Si_bridges": 44, "oxygens_on_one_Si": 8, "O_O_bonds": 0}, "structure_from_the_learned_potentials": {"cell_angstrom": [10.5, 10.5, 30.0], "elements": "O O O Si O O O Si Si Si O O O O Si O O O O O O O O O O Si Si O O O Si Si O Si O O Si O O O Si Si Si O Si O O Si O O O O O O O O Si O Si O O Si Si O Si O Si Si O Si O O O Hf O O Hf O O Hf O O O Hf O O Hf Hf Hf O O Hf Hf O O O Hf Hf O O O O O O O Hf O Hf Hf Hf O O O O O O O Hf O O Hf O O Hf O Hf O O O Hf Hf O Hf O O O O O O O O Hf Hf O O O O Ge Ge O O Ge O O O Ge O O O O O Ge O O Ge Ta Ta O O", "tags": "1001110110101101100000101001101011100010000010100111001000101100001101112212211111121222211122112122221221111212122211112211211111112121122221211111111111111111111111111", "positions_angstrom": [[8.346, 10.156, 12.225], [8.244, 7.063, 5.451], [1.873, 1.411, 7.27], [2.783, 6.124, 14.322], [9.531, 7.897, 14.021], [2.441, 6.362, 10.438], [1.326, 9.439, 7.539], [6.697, 6.124, 11.065], [9.902, 2.705, 9.88], [7.905, 9.722, 8.746], [7.347, 2.179, 12.496], [9.821, 8.393, 6.729], [5.051, 6.213, 11.1], [2.077, 2.714, 13.143], [4.308, 3.884, 6.659], [1.706, 0.592, 11.787], [5.846, 3.064, 10.374], [9.495, 9.501, 9.076], [7.973, 9.884, 5.535], [5.726, 4.216, 5.936], [7.394, 2.097, 5.803], [3.8, 10.243, 7.764], [10.013, 1.687, 12.856], [7.485, 3.846, 7.852], [7.307, 5.863, 9.576], [7.238, 3.66, 6.24], [0.405, 1.994, 7.019], [0.71, 2.811, 10.829], [8.435, 3.501, 19.164], [1.698, 5.361, 8.006], [4.538, 9.725, 13.233], [2.68, 9.256, 8.387], [3.502, 4.061, 10.707], [2.065, 9.564, 11.505], [8.872, 1.633, 10.52], [7.784, 0.582, 7.865], [1.443, 4.853, 6.475], [3.001, 4.612, 5.965], [5.022, 3.402, 12.867], [8.394, 4.509, 5.461], [8.338, 4.94, 8.71], [3.43, 1.327, 7.66], [1.965, 6.646, 8.945], [0.536, 7.417, 9.002], [7.201, 9.151, 11.595], [4.382, 4.26, 8.263], [9.305, 4.199, 9.762], [0.031, 8.687, 8.132], [7.431, 8.528, 7.708], [2.383, 9.538, 9.942], [3.338, 9.065, 12.375], [5.883, 9.462, 12.426], [0.649, 3.451, 6.383], [0.347, 5.81, 5.672], [7.005, 9.658, 10.062], [4.195, 2.248, 6.572], [9.213, 5.822, 5.987], [9.158, 5.789, 7.614], [6.343, 3.33, 11.924], [9.852, 1.128, 6.139], [4.306, 6.324, 14.839], [0.999, 1.962, 12.187], [8.248, 0.815, 6.312], [3.086, 7.684, 8.326], [8.273, 8.459, 6.292], [10.147, 2.132, 8.415], [3.55, 5.574, 11.3], [4.42, 3.318, 9.607], [3.798, 1.894, 9.132], [8.631, 1.26, 12.079], [0.837, 8.626, 12.013], [2.964, 5.607, 12.797], [9.216, 1.043, 22.273], [5.292, 9.88, 22.974], [5.959, 2.31, 20.394], [4.019, 2.737, 24.172], [5.492, 6.201, 22.661], [3.29, 9.525, 19.2], [9.56, 7.877, 21.945], [1.59, 4.251, 20.283], [5.831, 0.44, 16.291], [9.502, 6.691, 16.533], [8.915, 3.923, 16.701], [2.912, 7.763, 23.918], [0.264, 9.478, 17.026], [1.124, 4.413, 22.479], [5.386, 2.667, 22.631], [7.846, 1.001, 23.81], [0.454, 6.41, 22.461], [0.595, 2.58, 20.683], [4.072, 1.169, 18.458], [7.299, 0.708, 20.279], [2.672, 4.416, 23.781], [3.473, 9.718, 24.367], [8.901, 3.771, 21.996], [7.261, 6.74, 21.489], [0.054, 2.612, 22.738], [10.296, 9.7, 18.997], [6.091, 8.149, 23.463], [6.94, 5.988, 24.159], [3.878, 4.32, 22.136], [6.406, 4.386, 22.254], [5.818, 4.805, 19.221], [8.806, 9.522, 23.772], [1.218, 8.358, 23.009], [10.056, 6.446, 18.439], [6.72, 10.074, 18.684], [2.459, 0.893, 19.772], [10.051, 2.666, 17.921], [8.067, 7.622, 23.333], [2.746, 0.043, 16.314], [9.215, 2.67, 24.291], [5.036, 7.98, 17.047], [1.541, 2.746, 24.344], [1.642, 6.172, 24.222], [1.196, 0.754, 22.803], [8.856, 9.805, 20.568], [8.014, 4.871, 20.553], [7.036, 7.227, 14.845], [5.468, 7.453, 19.55], [10.303, 9.851, 22.21], [3.946, 7.79, 22.26], [6.348, 9.459, 21.118], [4.789, 3.016, 18.825], [6.23, 0.058, 24.549], [7.3, 8.193, 19.907], [1.067, 10.004, 20.554], [0.608, 4.485, 18.506], [8.957, 8.195, 18.717], [2.851, 7.677, 19.886], [4.402, 10.063, 17.253], [6.478, 2.711, 17.544], [7.978, 4.314, 23.657], [8.847, 1.013, 18.733], [6.509, 0.939, 22.245], [1.977, 6.221, 21.005], [9.909, 5.654, 20.543], [6.74, 2.753, 24.14], [9.37, 6.046, 23.669], [3.896, 0.941, 22.296], [4.097, 6.029, 24.18], [7.656, 0.466, 16.992], [2.771, 1.137, 23.942], [3.543, 3.962, 17.568], [1.015, 1.02, 18.404], [4.682, 9.034, 14.696], [2.068, 5.011, 15.265], [5.12, 6.334, 18.221], [3.771, 2.417, 13.574], [8.169, 9.31, 16.175], [1.21, 2.551, 16.399], [8.602, 7.767, 15.499], [0.776, 10.123, 14.418], [3.828, 2.738, 15.26], [7.058, 4.802, 11.966], [5.408, 7.547, 15.357], [1.873, 7.463, 14.429], [0.981, 7.792, 19.037], [3.056, 2.887, 20.003], [3.388, 6.348, 18.567], [8.005, 5.971, 18.779], [0.63, 8.487, 13.746], [9.544, 1.32, 16.366], [6.077, 5.638, 16.867], [2.612, 3.61, 16.163], [0.904, 0.43, 16.117], [7.378, 4.368, 17.603], [7.369, 7.524, 11.596], [4.262, 0.79, 13.325]]}, "structure_after_r2SCAN": {"cell_angstrom": [10.5, 10.5, 30.0], "elements": "O O O Si O O O Si Si Si O O O O Si O O O O O O O O O O Si Si O O O Si Si O Si O O Si O O O Si Si Si O Si O O Si O O O O O O O O Si O Si O O Si Si O Si O Si Si O Si O O O Hf O O Hf O O Hf O O O Hf O O Hf Hf Hf O O Hf Hf O O O Hf Hf O O O O O O O Hf O Hf Hf Hf O O O O O O O Hf O O Hf O O Hf O Hf O O O Hf Hf O Hf O O O O O O O O Hf Hf O O O O Ge Ge O O Ge O O O Ge O O O O O Ge O O Ge Ta Ta O O", "tags": "1001110110101101100000101001101011100010000010100111001000101100001101112212211111121222211122112122221221111212122211112211211111112121122221211111111111111111111111111", "positions_angstrom": [[8.328, 10.164, 12.233], [8.244, 7.063, 5.451], [1.873, 1.411, 7.27], [2.767, 6.145, 14.356], [9.496, 7.989, 14.144], [2.429, 6.357, 10.443], [1.326, 9.439, 7.539], [6.686, 6.127, 11.068], [9.897, 2.704, 9.878], [7.905, 9.722, 8.746], [7.328, 2.181, 12.501], [9.821, 8.393, 6.729], [5.04, 6.212, 11.086], [2.049, 2.722, 13.152], [4.308, 3.884, 6.659], [1.695, 0.594, 11.802], [5.831, 3.073, 10.385], [9.495, 9.501, 9.076], [7.973, 9.884, 5.535], [5.726, 4.216, 5.936], [7.394, 2.097, 5.803], [3.8, 10.243, 7.764], [9.996, 1.684, 12.861], [7.485, 3.846, 7.852], [7.312, 5.863, 9.585], [7.238, 3.66, 6.24], [0.405, 1.994, 7.019], [0.699, 2.803, 10.834], [8.366, 3.611, 19.29], [1.698, 5.361, 8.006], [4.517, 9.734, 13.239], [2.68, 9.256, 8.387], [3.492, 4.064, 10.72], [2.039, 9.561, 11.523], [8.862, 1.639, 10.523], [7.784, 0.582, 7.865], [1.443, 4.853, 6.475], [3.001, 4.612, 5.965], [5.006, 3.389, 12.893], [8.394, 4.509, 5.461], [8.338, 4.94, 8.71], [3.43, 1.327, 7.66], [1.965, 6.646, 8.945], [0.536, 7.417, 9.002], [7.181, 9.163, 11.601], [4.382, 4.26, 8.263], [9.305, 4.199, 9.76], [0.031, 8.687, 8.132], [7.431, 8.528, 7.708], [2.347, 9.524, 9.95], [3.319, 9.064, 12.38], [5.859, 9.503, 12.413], [0.649, 3.451, 6.383], [0.347, 5.81, 5.672], [7.005, 9.667, 10.063], [4.195, 2.248, 6.572], [9.213, 5.822, 5.987], [9.158, 5.789, 7.614], [6.319, 3.335, 11.938], [9.852, 1.128, 6.139], [4.264, 6.351, 14.944], [0.98, 1.962, 12.194], [8.248, 0.815, 6.312], [3.086, 7.684, 8.326], [8.273, 8.459, 6.292], [10.147, 2.132, 8.415], [3.541, 5.58, 11.312], [4.408, 3.322, 9.612], [3.798, 1.894, 9.132], [8.613, 1.266, 12.079], [0.797, 8.66, 12.083], [3.0, 5.643, 12.828], [9.146, 1.151, 22.429], [5.222, 9.987, 23.13], [5.911, 2.418, 20.531], [3.948, 2.845, 24.328], [5.421, 6.308, 22.818], [3.214, 9.63, 19.395], [9.483, 7.986, 22.094], [1.495, 4.372, 20.435], [5.753, 0.49, 16.453], [9.413, 6.777, 16.676], [8.851, 4.025, 16.827], [2.842, 7.87, 24.074], [0.19, 9.576, 17.159], [1.054, 4.521, 22.635], [5.315, 2.775, 22.787], [7.776, 1.108, 23.966], [0.384, 6.517, 22.617], [0.564, 2.665, 20.851], [4.009, 1.26, 18.644], [7.238, 0.807, 20.429], [2.602, 4.524, 23.937], [3.403, 9.825, 24.523], [8.834, 3.881, 22.153], [7.192, 6.837, 21.63], [-0.017, 2.719, 22.894], [10.238, 9.81, 19.142], [6.021, 8.256, 23.619], [6.87, 6.095, 24.315], [3.808, 4.428, 22.292], [6.336, 4.493, 22.41], [5.742, 4.911, 19.37], [8.736, 9.629, 23.928], [1.147, 8.465, 23.165], [9.988, 6.535, 18.572], [6.671, 10.16, 18.83], [2.37, 1.025, 19.931], [9.986, 2.753, 18.028], [7.997, 7.729, 23.489], [2.689, 0.089, 16.51], [9.144, 2.778, 24.447], [4.906, 8.048, 17.139], [1.471, 2.854, 24.5], [1.572, 6.279, 24.378], [1.126, 0.862, 22.959], [8.809, 9.927, 20.713], [7.938, 4.96, 20.695], [6.983, 7.284, 14.977], [5.435, 7.577, 19.64], [10.233, 9.958, 22.366], [3.875, 7.898, 22.416], [6.302, 9.559, 21.276], [4.716, 3.119, 18.952], [6.159, 0.165, 24.705], [7.25, 8.293, 20.049], [0.999, 10.102, 20.708], [0.544, 4.566, 18.642], [8.92, 8.289, 18.88], [2.756, 7.775, 20.025], [4.344, 10.139, 17.457], [6.407, 2.822, 17.676], [7.908, 4.421, 23.813], [8.772, 1.121, 18.866], [6.439, 1.046, 22.401], [1.897, 6.34, 21.165], [9.857, 5.733, 20.68], [6.669, 2.86, 24.296], [9.3, 6.154, 23.825], [3.825, 1.048, 22.452], [4.027, 6.136, 24.336], [7.587, 0.535, 17.119], [2.701, 1.244, 24.098], [3.529, 4.011, 17.599], [0.945, 1.123, 18.553], [4.669, 9.062, 14.703], [2.045, 5.017, 15.276], [5.043, 6.425, 18.357], [3.735, 2.422, 13.594], [8.1, 9.375, 16.312], [1.177, 2.606, 16.497], [8.544, 7.844, 15.609], [0.787, 10.158, 14.529], [3.779, 2.736, 15.283], [7.03, 4.808, 11.981], [5.338, 7.607, 15.456], [1.833, 7.469, 14.462], [0.919, 7.893, 19.155], [2.978, 3.032, 20.111], [3.321, 6.403, 18.757], [7.95, 6.071, 18.934], [0.607, 8.534, 13.821], [9.491, 1.4, 16.503], [6.018, 5.748, 17.012], [2.594, 3.636, 16.201], [0.861, 0.492, 16.227], [7.319, 4.474, 17.728], [7.337, 7.534, 11.606], [4.219, 0.795, 13.353]]}, "run_times": ["melt and quench of 2 cells with the learned potential PET-MAD, 64 runs (169 atoms): 2,138 to 6,758 s each on 4 vCPUs (AMD EPYC, Intel Xeon).", "r²SCAN relaxation, 127 runs (169 atoms): 109 to 902 s each on 16 vCPUs (AMD EPYC, Intel Xeon).", "HSE06 single point, 4 runs (169 atoms): 449 to 876 s each on 16 vCPUs (AMD EPYC, Intel Xeon)."]}